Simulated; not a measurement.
{"formula": "Cu2MgSiTe3S", "space_group": "Cm", "property": "surface energy and band edges", "of": {"face": "(0 0 1)", "terminations": ["half a plane of Cu, with 2 Te at 1.46 Å beneath it as cut", "half a plane of Cu, with Te at 1.15 Å beneath it as cut"]}, "method": {"name": "r²SCAN+rVV10 on a slab, with HSE06 for the band edges that are marked so", "program": "dft", "known_error": "In our tests on ten faces, ionisation energies were on average 0.4 eV off in HSE06 and 0.8 in r²SCAN, and up to 1.1 and 1.7 too low (MgO), and seven faces' affinities 0.3 and 0.4 eV off on average, and up to 0.9 and 1.2; the surface energy is untested."}, "notes": ["The cut leaves half of one plane on each side, and a face that ends in a whole plane can have very different values.", "The cut breaks 8.5 Cu–Te (2.56 to 2.59 Å) and 2.8 Cu–S (2.28 Å) bonds per nm², for the two new faces together.", "The slab's two sides differ, so its energy and stress are their means, and any pair of numbers is in the order of the terminations.", "The slab is bare and stoichiometric. A learned potential (PET-OMat) chose its cut and starting positions, from which r²SCAN+rVV10 relaxed it, with its middle held. A reconstruction may have been missed.", "The values leave out spin–orbit coupling.", "The remaining notes are on the crystal's structure and ground state.", "r²SCAN+rVV10 puts Cu's and Ag's filled d levels too high, so such a compound's gap is typically 0.6 to 1.1 eV too narrow, and can close."], "caution": "Some of these results are doubtful; see the notes after them.", "structure": {"cell": {"a": 8.384, "b": 8.391, "c": 6.968, "beta": 125.8}, "sites": [["Cu", "4b", 0, 0.225, 0], ["Mg", "2a", 0.4545, 0, 0.4455], ["Si", "2a", 0.0048, 0, 0.4664], ["Te", "2a", 0.6314, 0, 0.2041], ["Te", "4b", 0.1253, 0.2365, 0.7413], ["S", "2a", 0.0916, 0, 0.2256]], "relaxed_in": "r²SCAN+rVV10", "starting_structure": "a calculated one from the Open Quantum Materials Database", "slab": {"atoms": 32, "thickness_A": 22.6, "surface_cell": {"a": 5.93, "b": 5.93, "gamma": 90.0}}}, "values": {"mean_surface_energy_J_per_m2": 0.46, "ionisation_energy_eV": [4.72, 4.74], "electron_affinity_eV": [3.54, 3.56], "ionisation_energy_hse06_eV": [5.04, 5.14], "electron_affinity_hse06_eV": [3.32, 3.41], "mean_tensile_surface_stress_averaged_over_directions_N_per_m": 0.0, "outer_atoms_move_out_from_slab_middle_A": [{"Cu": -1.32}, {"Cu": -1.11}]}, "ground_state": {"method": "r²SCAN+rVV10", "program": "dft", "energy_above_hull_meV_per_atom": 87, "magnetic_order": "none"}, "notes_on_the_results": {"notes": ["Relaxing moves Cu atoms by up to 1.3 Å, so the values are of a face that has rearranged, and may no longer end as it was cut."]}, "run_times": {"this_property": ["The learned potential PET-OMat, first guess at the structure, which DFT may not use (8 atoms): 10 s on 4 vCPUs (Intel Xeon).", "The learned potential PET-OMat, screening and relaxations of candidate slabs, 3 runs (at most 128 atoms): from 64 s (1 face) to 3.0 min (13 faces) on 16 vCPUs, summing to 5.2 min.", "r²SCAN+rVV10 single point, 18 runs: from 6 s (24 atoms, 9 k-points, cell with vacuum) to 5.9 min (64 atoms, 40 k-points, cell with vacuum) on 16 vCPUs, summing to 21 min.", "r²SCAN+rVV10 single point, 4 runs: from 16 s (8 atoms, 60 k-points) to 32 s (16 atoms, 40 k-points) on 4 vCPUs (Intel Xeon), summing to 97 s.", "r²SCAN+rVV10 single point, 2 runs: 10 s (8 atoms, 80 k-points) and 15 s (16 atoms, 30 k-points) on 4 vCPUs (AMD EPYC).", "r²SCAN+rVV10 single point (24 atoms, 16 k-points, cell with vacuum): 18 s on 16 vCPUs (AMD EPYC).", "r²SCAN+rVV10 single point (48 atoms, 6 k-points, cell with vacuum): 4 s on one H100 GPU.", "r²SCAN+rVV10 relaxation in a fixed cell (24 atoms, 9 k-points, cell with vacuum, 6 steps): 54 s on 4 vCPUs (AMD EPYC 9R45).", "r²SCAN+rVV10 relaxation in a fixed cell (48 atoms, 6 k-points, cell with vacuum, 6 steps): 6 s on one H100 GPU.", "r²SCAN+rVV10 relaxation in a fixed cell, 6 runs (cell with vacuum): from 19 s (24 atoms, 9 k-points, 8 steps) to 2.2 min (64 atoms, 6 k-points, 6 steps) on 16 vCPUs, summing to 7.5 min.", "r²SCAN+rVV10 single point with band energies, 4 runs (cell with vacuum): from 40 s (32 atoms, 16 k-points, bands at 38 k-points) to 4.4 min (64 atoms, 6 k-points, bands at 17 k-points) on 16 vCPUs, summing to 9.7 min.", "r²SCAN+rVV10 single point with band energies, 2 runs (8 atoms, bands at 1 k-point): 9 s (32 k-points) and 14 s (75 k-points) on 4 vCPUs (Intel Xeon).", "HSE06 single point with band energies (8 atoms, 75 k-points, bands at 5 k-points): 39 s on 16 vCPUs (AMD EPYC).", "HSE06 single point, 4 runs (cell with vacuum): from 45 s (24 atoms, 6 k-points) to 2.7 min (48 atoms, 4 k-points) on 16 vCPUs, summing to 5.5 min.", "Together these used 14 vCPU-hours and 10 s of an H100.", "These runs were for 5 cuts of its faces together."]}}